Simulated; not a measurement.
{"formula": "CaLa2TiO6", "space_group": "R-3", "property": "electric field gradients and quadrupole couplings", "method": {"name": "r²SCAN", "program": "dft", "known_error": "In our tests on 74 crystals, 83 quadrupole couplings of various elements lay typically 10% from the measured ones, and within 25% four times in five, though small ones can be far off."}, "notes": ["The gradients are for atoms at rest. Vzz is the tensor's principal value of largest size. A coupling is the size of eQVzz/h, for the isotope's tabulated quadrupole moment Q (Stone, IAEA, INDC(NDS)-0833, 2021).", "The remaining notes are on the crystal's structure and ground state.", "In a wide-gap oxide of Ti, V, Nb, Ta, Mo or W, the gap in r²SCAN is typically 0 to 15% below the measured edge of absorption, by our tests."], "caution": "Some of these results are doubtful; see the notes after them.", "structure": {"cell": {"a": 5.851, "c": 13.756}, "sites": [["Ca", "3a", 0, 0, 0], ["La", "6c", 0, 0, 0.2596], ["Ti", "3b", 0, 0, 0.5], ["O", "18f", 0.0374, 0.421, 0.2495]], "relaxed_in": "r²SCAN", "starting_structure": "a calculated one from the Materials Project"}, "values": {"sites": {"Ca": {"Vzz_1e21_V_per_m2": 3.1, "asymmetry": 0.0, "isotope": "43Ca", "quadrupole_coupling_size_MHz": 3.06, "highest_NQR_line_MHz": 0.655}, "La": {"Vzz_1e21_V_per_m2": 17.5, "asymmetry": 0.0, "Vzz_axis": "along c", "isotope": "139La", "quadrupole_coupling_size_MHz": 87.3, "highest_NQR_line_MHz": 18.7}, "Ti": {"Vzz_1e21_V_per_m2": 0.127, "asymmetry": 0.0, "isotope": "49Ti", "quadrupole_coupling_size_MHz": 0.759, "highest_NQR_line_MHz": 0.163}, "O": {"Vzz_1e21_V_per_m2": 1.89, "asymmetry": 0.81, "isotope": "17O", "quadrupole_coupling_size_MHz": 1.17, "highest_NQR_line_MHz": 0.319}}}, "ground_state": {"method": "r²SCAN", "program": "dft", "energy_above_hull_meV_per_atom": 32, "magnetic_order": "none"}, "notes_on_the_results": {"notes": ["Where the asymmetry is near 1, Vzz's sign and axis say little.", "The remaining notes are on the crystal's structure and ground state.", "Another structure of this formula, one from our own calculations in space group P2_1/c, lies 26 meV per atom below the crystal."]}, "run_times": {"this_property": ["r²SCAN single point with electric field gradients (10 atoms, 7×7×7 k-mesh): 8 s on 4 vCPUs (AMD EPYC)."]}}